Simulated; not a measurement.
{"material": "amorphous SiO₂/largely crystalline HfO₂ with an oxide layer of 75% Th and 25% B", "family": "dipole layers between amorphous silica and largely crystalline hafnia", "design": {"dopant": "B", "codopant": "Th", "share": 75}, "added_cations_1e14_per_cm2": {"B": 1.81, "Th": 5.44}, "method": "Learned potentials made this structure. NEP89 quenched the two films, and PET-MAD relaxed them, and then, with every mass set to 25 u, melted the middle of the stack at 5000 K, held it at 3200 K for 4.5 ps, cooled it to 1400 K in 9 ps and then to 100 K, and relaxed it. r²SCAN at 500 eV (PAW, Γ point, dipole correction) then relaxed it for up to 12 steps, towards 0.12 eV/Å. Atoms tagged 0 stayed where the potentials put them, and those tagged 2 moved as one body. The undoped stacks' and crystalline oxides' values were calculated beforehand in the DFT code, with the same PAW files. A threshold shift is the vacuum step of a blank, which is the same stack with a layer of HfO₂, less this stack's.", "check_against_measurements": "This method missed its check: for six elements, differences between mean shifts were 0.32 V off, where 0.25 was allowed and predicting no change gives 0.44. That supports a large change's direction, and not its size. The other quantities are unchecked. No measured shift was compared for B. No measured shift was compared for Th.", "limits": "There is no silicon channel, gate metal or fixed charge, and the layer was put at the interface by hand. The potentials have no explicit long-range electrostatics. PET-MAD's energies favour large dipoles more than r²SCAN's do, so it probably exaggerates differences between layers. The slab's free faces can set its gap. The melt's height is fixed by an assumed volume for each oxide, which the added thickness mostly repeats.", "note": "This is one small glass. Its step scatters from glass to glass by 0.6 to 1.2 V, depending on the layer, so only the mean of many is a prediction. A state's shares are as the DFT code divides it among the atoms, and another division would give other shares.", "zero_of_the_shifts": "The blank only adds HfO₂ to HfO₂, which should shift nothing, yet its vacuum step lies 0.26 ± 0.05 V from that of the stack with no layer, for an unknown cause. So the zero of these shifts is unsure by about that much, and those from the blank were mostly more negative than the measured ones.", "threshold_shift_of_all_cells_V": {"mean": -0.376, "standard_error": 0.064, "cells": 128, "mean_from_the_stack_with_no_layer": -0.111}, "r2SCAN": {"vacuum_step_hafnia_less_silica_eV": -0.779, "slab_gap_eV": 4.311, "highest_filled_state_shares": {"O": 0.94, "Si": 0.01, "Hf": 0.01, "Th": 0.04, "B": 0.0}, "lowest_empty_state_shares": {"O": 0.39, "Si": 0.0, "Hf": 0.61, "Th": 0.0, "B": 0.0}, "threshold_shift_V": -0.617, "largest_force_left_eV_per_angstrom": 0.109, "dopants": {"B": {"effective_coordination_number": 3.41, "oxygen_bond_angstrom": 1.427, "share_of_its_oxygens_on_Si": 0.43, "share_of_its_oxygens_on_Hf": 0.29}, "Th": {"effective_coordination_number": 4.78, "oxygen_bond_angstrom": 2.288, "share_of_its_oxygens_on_Si": 0.4, "share_of_its_oxygens_on_Hf": 0.44}}, "Si_O_Si_bridges": 41, "oxygens_on_one_Si": 14, "O_O_bonds": 0}, "structure_from_the_learned_potentials": {"cell_angstrom": [10.5, 10.5, 29.0], "elements": "O O Si O Si O O O O O Si Si O O O O O O O Si O O Si O O O O O Si O O O O Si O Si O Si O O Si O O O Si O O O Si O Si Si Si Si Si O O O O O O O O O Si Si Si Si O Si O Si O O O Hf O O O O O O O Hf Hf O O O O O Hf Hf O O O O O O Hf Hf O O Hf O Hf O O Hf Hf O Hf Hf O O Hf O Hf O O Hf O O O O O O Hf O Hf O O Hf O O O Hf O Hf Hf O O Hf Hf O O O O O O O Th O Th B O Th Th O O O O O B Th O O Th", "tags": "11101100100001111100010011001010101110101001101101000000001100000111111121221212111222211121221111211111122112211222122221212222112211121122211211111111111111111111111", "positions_angstrom": [[0.786, 5.961, 11.896], [10.166, 4.051, 9.027], [1.793, 0.585, 9.213], [2.556, 7.418, 8.481], [10.383, 2.891, 10.129], [5.744, 3.874, 11.863], [2.048, 0.667, 7.654], [3.734, 3.728, 5.721], [1.266, 9.626, 9.568], [0.396, 8.59, 7.437], [4.088, 7.032, 8.131], [5.14, 9.681, 6.602], [4.251, 5.845, 7.043], [3.097, 4.915, 12.078], [1.533, 0.944, 12.321], [5.394, 5.976, 15.572], [0.369, 7.359, 9.851], [2.307, 8.143, 11.558], [7.866, 5.01, 7.332], [4.957, 4.532, 6.405], [5.914, 10.472, 7.803], [8.087, 0.068, 9.254], [1.022, 4.642, 8.294], [4.654, 8.32, 7.341], [6.366, 1.773, 10.392], [6.386, 8.747, 9.94], [7.579, 8.41, 7.632], [7.849, 2.363, 8.071], [8.293, 4.13, 14.037], [9.134, 9.117, 5.56], [8.126, 4.483, 12.384], [1.551, 3.405, 7.382], [7.249, 4.297, 9.723], [1.189, 8.236, 8.785], [6.375, 1.371, 12.988], [0.809, 7.515, 11.431], [4.07, 1.983, 12.045], [7.139, 3.821, 8.151], [4.731, 7.878, 11.9], [9.204, 5.132, 5.189], [1.735, 4.81, 11.249], [6.347, 9.361, 5.526], [3.873, 10.435, 5.929], [1.981, 4.957, 9.583], [9.123, 9.462, 17.052], [7.524, 7.031, 5.445], [6.627, 6.325, 11.284], [0.646, 1.647, 9.5], [2.306, 0.413, 6.071], [3.091, 0.76, 10.132], [7.704, 5.474, 5.783], [7.001, 9.549, 8.627], [0.225, 5.644, 5.576], [2.143, 3.384, 5.841], [7.676, 8.526, 6.007], [5.615, 3.677, 7.622], [6.231, 4.824, 5.376], [2.024, 1.841, 5.337], [4.868, 6.665, 9.468], [8.964, 2.186, 10.599], [0.423, 7.21, 5.12], [0.58, 5.734, 7.17], [1.295, 9.807, 5.405], [1.266, 4.502, 5.012], [0.193, 8.676, 5.845], [5.662, 7.463, 10.626], [6.999, 4.742, 11.265], [7.77, 1.623, 9.578], [10.214, 8.295, 12.277], [5.655, 2.222, 11.84], [9.202, 2.777, 14.028], [3.025, 0.778, 11.772], [9.206, 6.925, 22.154], [0.655, 4.59, 16.428], [7.456, 9.678, 23.927], [5.709, 8.389, 23.548], [3.918, 0.314, 20.324], [2.21, 4.406, 21.964], [5.728, 0.576, 18.365], [3.96, 1.995, 23.986], [8.87, 5.493, 18.273], [3.606, 7.987, 16.799], [8.891, 5.52, 14.622], [9.212, 3.147, 23.552], [0.458, 0.562, 22.453], [5.714, 4.397, 21.967], [0.462, 1.996, 23.981], [7.429, 3.062, 20.284], [8.366, 9.335, 15.657], [5.612, 5.651, 18.266], [9.207, 8.39, 23.546], [9.091, 4.255, 19.847], [3.953, 9.68, 23.922], [7.457, 7.238, 23.974], [5.064, 9.558, 15.786], [4.153, 3.024, 19.862], [3.952, 5.566, 20.295], [0.258, 9.715, 17.198], [7.458, 5.806, 22.447], [3.876, 6.894, 18.563], [7.299, 0.422, 20.349], [7.15, 8.169, 19.982], [7.516, 1.648, 18.805], [0.507, 5.067, 20.071], [3.928, 1.482, 18.535], [3.955, 7.24, 23.973], [3.958, 4.435, 23.919], [2.302, 9.457, 19.851], [2.398, 4.228, 19.838], [0.454, 9.681, 23.918], [3.956, 5.809, 22.447], [0.444, 1.124, 18.167], [7.406, 5.59, 20.274], [7.462, 1.993, 23.988], [3.959, 0.562, 22.46], [0.46, 4.436, 23.915], [5.798, 9.576, 19.863], [5.712, 9.648, 21.969], [2.209, 6.928, 22.15], [5.712, 3.144, 23.554], [2.211, 1.676, 22.165], [2.664, 5.219, 18.047], [5.708, 6.922, 22.157], [9.531, 2.562, 18.814], [2.206, 9.652, 21.964], [9.21, 4.401, 21.964], [2.211, 3.147, 23.55], [5.711, 1.672, 22.172], [5.523, 4.139, 16.265], [1.858, 7.7, 18.908], [9.209, 1.676, 22.168], [7.46, 0.559, 22.46], [0.739, 0.292, 20.025], [1.292, 1.644, 16.295], [4.111, 8.323, 19.932], [2.207, 8.392, 23.543], [8.897, 8.012, 17.778], [5.804, 4.24, 19.821], [0.457, 5.811, 22.442], [7.463, 4.434, 23.922], [9.202, 9.651, 21.967], [7.337, 6.912, 18.577], [2.204, 3.426, 16.448], [0.458, 7.24, 23.969], [8.778, 0.372, 17.815], [0.319, 10.008, 14.403], [3.72, 9.95, 12.488], [5.702, 8.245, 17.796], [3.269, 7.977, 13.79], [3.57, 4.258, 15.112], [1.95, 9.409, 15.586], [6.865, 3.784, 14.853], [9.074, 7.726, 14.097], [4.863, 8.618, 16.718], [0.644, 7.587, 15.65], [6.124, 9.724, 13.725], [0.395, 6.397, 17.534], [6.817, 7.709, 13.796], [0.76, 3.467, 11.364], [6.467, 3.266, 17.988], [4.134, 2.674, 16.944], [8.249, 9.93, 13.07], [3.366, 8.503, 12.419], [4.36, 5.92, 13.675], [2.575, 0.014, 18.076], [1.908, 2.663, 18.594], [9.873, 0.913, 13.04]]}, "structure_after_r2SCAN": {"cell_angstrom": [10.5, 10.5, 29.0], "elements": "O O Si O Si O O O O O Si Si O O O O O O O Si O O Si O O O O O Si O O O O Si O Si O Si O O Si O O O Si O O O Si O Si Si Si Si Si O O O O O O O O O Si Si Si Si O Si O Si O O O Hf O O O O O O O Hf Hf O O O O O Hf Hf O O O O O O Hf Hf O O Hf O Hf O O Hf Hf O Hf Hf O O Hf O Hf O O Hf O O O O O O Hf O Hf O O Hf O O O Hf O Hf Hf O O Hf Hf O O O O O O O Th O Th B O Th Th O O O O O B Th O O Th", "tags": "11101100100001111100010011001010101110101001101101000000001100000111111121221212111222211121221111211111122112211222122221212222112211121122211211111111111111111111111", "positions_angstrom": [[0.87, 5.992, 11.912], [10.165, 4.031, 9.006], [1.83, 0.567, 9.22], [2.556, 7.418, 8.481], [10.395, 2.893, 10.123], [5.854, 3.888, 11.881], [2.048, 0.667, 7.654], [3.734, 3.728, 5.721], [1.227, 9.632, 9.566], [0.396, 8.59, 7.437], [4.088, 7.032, 8.131], [5.14, 9.681, 6.602], [4.251, 5.845, 7.043], [3.121, 4.781, 12.018], [1.7, 0.956, 12.307], [5.51, 5.868, 15.38], [0.403, 7.291, 9.804], [2.45, 8.102, 11.388], [7.866, 5.01, 7.332], [4.957, 4.532, 6.405], [5.914, 10.472, 7.803], [8.108, 0.06, 9.225], [1.022, 4.642, 8.294], [4.654, 8.32, 7.341], [6.407, 1.763, 10.385], [6.408, 8.753, 9.934], [7.579, 8.41, 7.632], [7.849, 2.363, 8.071], [8.498, 4.125, 13.976], [9.134, 9.117, 5.56], [8.271, 4.533, 12.334], [1.551, 3.405, 7.382], [7.291, 4.28, 9.714], [1.189, 8.236, 8.785], [6.474, 1.41, 13.004], [0.932, 7.515, 11.346], [4.175, 1.963, 11.988], [7.139, 3.821, 8.151], [4.824, 7.837, 11.857], [9.204, 5.132, 5.189], [1.737, 4.783, 11.243], [6.347, 9.361, 5.526], [3.873, 10.435, 5.929], [1.976, 4.942, 9.583], [9.282, 9.27, 16.792], [7.524, 7.031, 5.445], [6.721, 6.318, 11.212], [0.733, 1.666, 9.56], [2.306, 0.413, 6.071], [3.176, 0.671, 10.087], [7.704, 5.474, 5.783], [7.001, 9.549, 8.627], [0.225, 5.644, 5.576], [2.143, 3.384, 5.841], [7.676, 8.526, 6.007], [5.615, 3.677, 7.622], [6.231, 4.824, 5.376], [2.024, 1.841, 5.337], [4.902, 6.653, 9.446], [8.992, 2.166, 10.568], [0.423, 7.21, 5.12], [0.58, 5.734, 7.17], [1.295, 9.807, 5.405], [1.266, 4.502, 5.012], [0.193, 8.676, 5.845], [5.732, 7.435, 10.583], [7.108, 4.744, 11.251], [7.799, 1.61, 9.56], [10.362, 8.393, 12.097], [5.756, 2.228, 11.848], [9.39, 2.772, 13.937], [3.162, 0.737, 11.727], [9.409, 6.636, 21.83], [0.869, 4.32, 16.07], [7.659, 9.389, 23.604], [5.912, 8.1, 23.224], [4.116, 0.035, 20.007], [2.414, 4.116, 21.64], [5.938, 0.316, 18.068], [4.163, 1.706, 23.662], [9.075, 5.252, 17.949], [3.714, 7.719, 16.519], [9.098, 5.496, 14.596], [9.416, 2.857, 23.228], [0.661, 0.272, 22.129], [5.917, 4.108, 21.643], [0.665, 1.706, 23.657], [7.636, 2.802, 20.016], [8.454, 9.326, 15.426], [5.784, 5.361, 17.936], [9.41, 8.101, 23.222], [9.291, 4.012, 19.528], [4.156, 9.39, 23.598], [7.66, 6.948, 23.65], [5.068, 9.401, 15.586], [4.342, 2.756, 19.552], [4.144, 5.294, 19.976], [0.419, 9.47, 16.95], [7.661, 5.517, 22.124], [4.028, 6.627, 18.263], [7.487, 0.14, 20.048], [7.362, 7.905, 19.605], [7.704, 1.408, 18.546], [0.702, 4.788, 19.766], [4.136, 1.209, 18.233], [4.158, 6.95, 23.65], [4.161, 4.145, 23.596], [2.497, 9.174, 19.533], [2.59, 3.956, 19.518], [0.657, 9.391, 23.594], [4.16, 5.519, 22.124], [0.628, 0.869, 17.907], [7.59, 5.332, 19.934], [7.665, 1.704, 23.665], [4.162, 0.272, 22.136], [0.663, 4.147, 23.591], [6.0, 9.302, 19.541], [5.915, 9.359, 21.645], [2.412, 6.638, 21.826], [5.916, 2.854, 23.23], [2.414, 1.386, 21.842], [2.851, 4.929, 17.725], [5.911, 6.632, 21.834], [9.736, 2.328, 18.519], [2.409, 9.362, 21.64], [9.413, 4.111, 21.64], [2.414, 2.858, 23.226], [5.914, 1.383, 21.848], [5.655, 4.006, 16.077], [2.038, 7.407, 18.619], [9.412, 1.387, 21.844], [7.663, 0.269, 22.137], [0.942, 0.035, 19.74], [1.511, 1.358, 15.99], [4.3, 8.053, 19.623], [2.41, 8.102, 23.219], [9.037, 7.752, 17.354], [5.998, 3.967, 19.523], [0.66, 5.521, 22.118], [7.666, 4.145, 23.598], [9.405, 9.362, 21.643], [7.513, 6.64, 18.214], [2.401, 3.156, 16.164], [0.662, 6.951, 23.646], [8.991, 0.129, 17.634], [0.399, 9.829, 14.24], [3.824, 9.898, 12.44], [5.838, 7.978, 17.47], [3.29, 7.873, 13.637], [3.789, 4.06, 14.894], [2.151, 9.275, 15.325], [7.071, 3.746, 14.739], [9.266, 7.695, 13.901], [4.951, 8.378, 16.453], [0.826, 7.402, 15.347], [6.354, 9.696, 13.654], [0.554, 6.145, 17.132], [7.032, 7.689, 13.638], [0.712, 3.494, 11.381], [6.641, 3.001, 17.732], [4.337, 2.412, 16.661], [8.388, 9.93, 12.864], [3.479, 8.437, 12.316], [4.454, 5.806, 13.525], [2.768, -0.256, 17.777], [2.101, 2.386, 18.29], [10.038, 0.866, 12.976]]}, "run_times": ["melt and quench of 2 cells with the learned potential PET-MAD, 64 runs (167 atoms): 2,367 to 5,486 s each on 4 vCPUs (AMD EPYC, Intel Xeon).", "r²SCAN relaxation, 128 runs (167 atoms): 151 to 1,305 s each on 16 vCPUs (AMD EPYC, Intel Xeon).", "HSE06 single point, 4 runs (167 atoms): 779 to 1,494 s each on 16 vCPUs (AMD EPYC, Intel Xeon)."]}